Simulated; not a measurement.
{"property": "capture of carriers at a defect's level", "host": "rutile SnO₂", "formula": "SnO2", "space_group": "P4_2/mnm", "defect": "Tc on a site of Sn", "symbol": "Tc_Sn", "level": "(+1/0)", "series": ["Capture at the levels of Tc_Sn in rutile SnO₂", "Capture at the (+1/0) level of Tc_Sn in rutile SnO₂, alone and with a neighbouring defect", "Capture at the (+1/0) level of defects on a site of Sn in rutile SnO₂", "Capture at the (+1/0) level of Tc on a cation's site, in several hosts"], "method": "Every value is calculated by DFT, and not measured, in our plane-wave PAW DFT code. Each is under its method's name: the screened hybrid HSE06; DD-r²SCAN, which is r²SCAN with a share of 1/ε∞ = 0.243 of unscreened exact exchange; the middle-range hybrid HISS; or plain r²SCAN, whose gap is too narrow. The cell has 120 sites, on r²SCAN's lattice, with one mean-value k-point and smooth cutoffs centred on 510 eV (HSE06 and HISS) and 540 eV (DD-r²SCAN and r²SCAN). Each charge's start came from a search of many sites, shapes and spins in r²SCAN and HSE06. HSE06 relaxed those starts. To find two states that a downhill path joins, one charge's structure is then given the other charge and relaxed. Each method relaxed both states at those spins, and followed each along the line through the minima, with closed shells kept unpolarised. Lower electronic states were searched for at both minima's structures, and not at the other points. The points take a looser SCF tolerance than the default, which moved a test's energy by under 0.2 meV. Where the carrier leaves its orbital on the defect, the difference of the two curves is extended as a straight line. Levels have Kumagai and Oba's correction (Phys. Rev. B 89, 195205), and count from that method's own band edges. The ions beyond the cell are added, as a second vibration that a point charge displaces, to the relaxation energies, Huang–Rhys factors, light, barriers and cross-sections. Cross-sections follow Alkauskas, Yan and Van de Walle (Phys. Rev. B 90, 075202), on each method's anharmonic curves. All take HSE06's electron–phonon coupling with the bands within 26 meV of the edge, uncorrected for the cell's charge, and a point charge's Sommerfeld factor at HSE06's harmonic mean mass. That analysis is by our own code. There is no spin–orbit coupling, dispersion term, vibrational entropy or narrowing of the gap by vibrations.", "lab_check": {"result": "This kind missed most of the marks that were set before it was compared with measurements. Only its levels passed. The figures are HSE06's, mostly for Si, Ge and GaN, and no gate oxide or silicon nitride was checked.", "levels": "Passed in HSE06 and DD-r²SCAN, and missed in the other two. 55 of 57 were found, and missed by 0.13 eV on average (10% of the gap), and by up to 0.67. DD-r²SCAN's missed by 0.13, HISS's by 0.18 and r²SCAN's by 0.28. Differences within a host missed by 0.14 eV, which is 90% of their mean size, though those over 0.2 eV had the right sign in 93% of pairs. The only three in oxides (Ga₂O₃ and ZnO) were all about 0.4 eV too shallow (34 to 71% of their depth). HSE06's gaps of GaN and AlN are 8% too narrow, and the other hybrids' 5 to 16% too wide. Oxides' gaps may be further off.", "relaxation_energies": "Missed. 20 were too large by 0.17 eV on average (53% of the measured mean), as an offset and not a factor, and the other hybrids' were larger still. In GaN about 0.07 eV of that comes from how the measured ones are defined. Changes within a host were good to 28%, and those over 0.1 eV had the right sign in 96% of pairs. Ten phonon energies were 37% too low, largely as they leave out the ions beyond the cell.", "light": "Missed. All 16 energies were too low, by 0.45 eV on average (17%; DD-r²SCAN's missed by 12% and HISS's by 11%) and by up to 1.3 in ZnO, though changes over 0.2 eV within a host all had the right sign. Ten widths in GaN were within 11% on average, but their order was unreliable.", "cross_sections": "Missed badly. 30 of 44 got a value. The 16 that release under three times their relaxation energy were off by a median factor of 10, and by up to 10⁵. The other 14 were off by a median factor of about 6,000, and by up to 10¹⁰ or more, nearly all too low, as were all 7 at attractive centres.", "barriers": "Missed. The cross-sections' own had a value for only 11, which missed by 0.02 eV on average, or as much as their size. Of the 16 classical barriers on the curves, 8 were under 0.1 eV, and the rest were 0.12 to 2.3 eV. So a high barrier or a small cross-section here doesn't show that the real capture is slow."}, "known_error": "A random sample, of 69 levels of 25 defects, was repeated in HSE06 in a cell about twice as large, at one k-point. In gaps over 2 eV the levels moved by 0.3% of the gap on average, the relaxation energies by 1.5% of their mean and the barriers by 5% of theirs. In narrower gaps those were 1.3%, 7% and 27%, the last mostly in a few cases. Cross-sections typically moved under twofold, but at worst by over 10⁵ (in Ge). By the later, fuller set of those repeats, about one in nine distances between the minima, and one in seven Huang–Rhys factors, moved by 10% or more. Searching 26 crossings in all coordinates changed their barriers by about 20% of their mean, and lowered 5 by over 0.1 eV. In a small cell, VASP's HSE06 repeated 172 sums of the two relaxation energies to 0.3% of their mean in the wider gaps, and to 0.5% in the narrower. In one more it ended in another electronic state, and was 55% higher. A barrier that rests on an extended curve is rough. Searching 47 defects again, with three times the random moves, found a state that was over 0.1 eV lower at 5 of their 154 stable charges (3%), all in oxides.", "definitions": "Q is the mass-weighted distance along the straight line from the higher charge's minimum (x = 0) to the lower's (x = 1). A charge's relaxation energy is its energy at the other's structure above its own minimum. Its phonon energy is from the cell's curvature along Q about that minimum, and its Huang–Rhys factor counts the phonons in its relaxation. A barrier on the curves is the least classical energy at which the two states meet, with the carrier at its band's edge. Tunnelling or a crossing off the line can make a real activation energy far lower, and a repulsive centre's field adds to it. Marcus's is (released − λ)²/4λ, for the mean relaxation energy λ, where the two are within twofold. A capture is inverted if it releases more than the final charge's relaxation energy. Light's energies are vertical ones, between the level and that band's edge. They're given where they lie in the gap and both charges keep the carrier on the defect, and don't show that it glows. A width is at half height, for a Gaussian. It takes one vibration along the line for all those in the cell, and so is narrower than they would give wherever soft and stiff ones both take part. A cross-section is for direct capture by many phonons alone, into one final structure, and is the coefficient over √(3kT/m), with the density-of-states mass. It leaves out capture through excited or hydrogen-like states, other vibrations, Auger capture and light, so a real one can be far larger. The carrier is taken to be in its band, though many oxides trap holes by themselves. A host's atom between the sites, with an empty site beside it, has sometimes just swung aside by about 1 Å, with its bonds whole. A small v is a vacancy.", "band_gap_eV": {"HSE06": 2.86, "DD-r²SCAN": 3.99, "HISS": 4.05, "r²SCAN": 1.78}, "level_above_valence_band_eV": {"HSE06": 1.51, "DD-r²SCAN": 1.77, "HISS": 1.7, "r²SCAN": 0.97}, "distance_between_the_minima_u½Å": {"HSE06": 1.3, "DD-r²SCAN": 1.34, "HISS": 1.39, "r²SCAN": 1.15}, "longest_move_of_an_atom_Å": {"HSE06": 0.09, "DD-r²SCAN": 0.1, "HISS": 0.11, "r²SCAN": 0.07}, "part_of_each_relaxation_energy_from_ions_beyond_the_cell_eV": 0.28, "states": [{"charge": 1, "net_spin_μB": 2, "structure_in_HSE06": "One Tc lies on a 6-fold site of Sn, with 6 O at 1.93 to 2.00 Å.", "relaxation_energy_eV": {"HSE06": 0.83, "DD-r²SCAN": 0.87, "HISS": 0.94, "r²SCAN": 0.72}, "phonon_energy_meV": {"HSE06": 54, "DD-r²SCAN": 54, "HISS": 55, "r²SCAN": 53}, "Huang_Rhys_factor": {"HSE06": 14.0, "DD-r²SCAN": 14.0, "HISS": 16.0, "r²SCAN": 12.0}}, {"charge": 0, "net_spin_μB": 3, "structure_in_HSE06": "One Tc lies on a 6-fold site of Sn, with 6 O at 2.02 to 2.03 Å.", "relaxation_energy_eV": {"HSE06": 0.89, "DD-r²SCAN": 0.94, "HISS": 1.01, "r²SCAN": 0.77}, "phonon_energy_meV": {"HSE06": 54, "DD-r²SCAN": 55, "HISS": 55, "r²SCAN": 55}, "Huang_Rhys_factor": {"HSE06": 15.0, "DD-r²SCAN": 16.0, "HISS": 17.0, "r²SCAN": 12.0}}], "electron_capture": {"reaction": "Tc_Sn(+1) + e⁻ → Tc_Sn(0)", "centre": "attractive", "energy_released_eV": {"HSE06": 1.35, "DD-r²SCAN": 2.22, "HISS": 2.35, "r²SCAN": 0.81}, "barrier_on_the_curves_eV": {"HSE06": 0.06, "r²SCAN": 0.0}, "Marcus's_barrier_eV": {"HSE06": 0.07, "DD-r²SCAN": 0.47, "HISS": 0.48, "r²SCAN": 0.0}, "emitted_light_eV": {"HSE06": 0.46, "DD-r²SCAN": 1.27, "HISS": 1.34}, "its_width_at_0_K_eV": {"DD-r²SCAN": 0.58, "HISS": 0.6}, "absorbed_light_that_frees_the_carrier_eV": {"HSE06": 2.17, "DD-r²SCAN": 3.09, "HISS": 3.29, "r²SCAN": 1.53}, "doubts_on_the_cross_section": "The coupling along the line is very weak, as it is where symmetry forbids it, so other vibrations, or a band just past the edge, may carry the capture. An attractive centre often captures much faster through its hydrogen-like states.", "direct_multiphonon_cross_section_at_300_K_cm²": {"HSE06": 8.3e-19, "DD-r²SCAN": 9.7e-22, "HISS": 7.6e-22, "r²SCAN": 2.2e-18}, "its_range_among_the_hybrids_in_decades": 3.0, "in_HSE06": {"coupling_eV_per_u½Å": 0.0005, "coupling_taken_at": "Tc_Sn(0)", "Sommerfeld_factor_at_300_K": 7.0, "coefficient_at_300_K_cm³_per_s": 2e-11, "cross_section_cm²": {"150 K": 1.4e-18, "450 K": 6.7e-19}, "its_activation_energy_near_300_K_eV": -0.01}}, "hole_capture": {"reaction": "Tc_Sn(0) + h⁺ → Tc_Sn(+1)", "centre": "neutral", "energy_released_eV": {"HSE06": 1.51, "DD-r²SCAN": 1.77, "HISS": 1.7, "r²SCAN": 0.97}, "barrier_rests_on_an_extended_curve_in": "DD-r²SCAN and HISS", "barrier_on_the_curves_eV": {"r²SCAN": 0.02}, "Marcus's_barrier_eV": {"HSE06": 0.13, "DD-r²SCAN": 0.21, "HISS": 0.14, "r²SCAN": 0.02}, "emitted_light_eV": {"HSE06": 0.69, "DD-r²SCAN": 0.9, "HISS": 0.76, "r²SCAN": 0.25}, "its_width_at_0_K_eV": {"HSE06": 0.51, "DD-r²SCAN": 0.52, "HISS": 0.53}, "absorbed_light_that_frees_the_carrier_eV": {"HSE06": 2.4, "DD-r²SCAN": 2.72, "HISS": 2.71, "r²SCAN": 1.73}, "doubts_on_the_cross_section": "With the coupling at Tc_Sn(0) instead, HSE06 gives 4.3e-18 cm².", "direct_multiphonon_cross_section_at_300_K_cm²": {"HSE06": 8.8e-20, "DD-r²SCAN": 9.6e-21, "HISS": 7.1e-20, "r²SCAN": 1.3e-18}, "its_range_among_the_hybrids_in_decades": 1.0, "in_HSE06": {"coupling_eV_per_u½Å": 0.0008, "coupling_taken_at": "Tc_Sn(+1)", "Sommerfeld_factor_at_300_K": 1.0, "coefficient_at_300_K_cm³_per_s": 8.7e-13, "cross_section_cm²": {"150 K": 8.3e-20, "450 K": 1.2e-19}, "its_activation_energy_near_300_K_eV": 0.01}}, "agreement_between_methods": {"the_level_lies": {"in the gap's upper half": "HSE06 and r²SCAN", "in the gap's lower half": "DD-r²SCAN and HISS"}, "the_lower_barrier_on_the_curves_is": {"the electron's": "HSE06", "the hole's": "DD-r²SCAN and HISS", "neither, within 0.05 eV or both too high": "r²SCAN"}, "the_electron's_capture_is": {"inverted": "HSE06, DD-r²SCAN, HISS and r²SCAN"}, "the_hole's_capture_is": {"inverted": "HSE06, DD-r²SCAN, HISS and r²SCAN"}, "range_of_λ_among_the_hybrids_as_percent_of_its_mean": 13}, "atoms_in_HSE06": {"orbital_that_takes_the_carrier": "By Löwdin's projections at x = 0.5 and one k-point, which can make like atoms differ, it has 58% on Tc1 (mostly d), 10% on O3 (mostly p), 10% on O4 (mostly p), 8% on O1 (mostly p) and 8% on O2 (mostly p), and 0% on the half of the atoms that is furthest from the defect.", "bonds_and_near_distances_that_change_most_Å_from_+1_to_0": ["O1–Tc1 1.935 → 2.019", "O2–Tc1 1.935 → 2.019", "O3–Tc1 1.950 → 2.025", "O4–Tc1 1.950 → 2.025", "Sn1–O1 2.145 → 2.074", "Sn2–O2 2.145 → 2.074"], "columns": "atom | place at x = 0, in Å from the defect's middle | move to x = 1, in Å | moments at x = 0 and 1, in μB | Bader charges likewise", "nearest_atoms": ["Tc1 | 0.00 0.00 0.00 | 0.00 0.00 0.00 | 1.59 2.43 | 2.50 2.26", "O1 | -0.88 0.88 1.48 | -0.02 0.02 0.08 | 0.03 0.07 | -1.18 -1.25", "O2 | 0.88 -0.88 -1.48 | 0.02 -0.02 -0.08 | 0.03 0.07 | -1.18 -1.25", "O3 | -1.38 -1.38 0.00 | -0.06 -0.05 0.00 | 0.02 0.07 | -1.19 -1.25", "O4 | 1.38 1.38 0.00 | 0.05 0.05 0.00 | 0.02 0.07 | -1.19 -1.25", "O5 | 0.90 -0.90 1.54 | 0.00 0.00 0.02 | 0.08 0.07 | -1.22 -1.25", "O6 | -0.90 0.90 -1.54 | 0.00 0.00 -0.02 | 0.08 0.07 | -1.22 -1.25", "Sn1 | -2.40 2.40 1.59 | 0.03 -0.03 0.01 | 0.01 0.01 | 2.63 2.63", "Sn2 | 2.40 -2.40 -1.59 | -0.03 0.03 -0.01 | 0.01 0.01 | 2.63 2.63"]}, "curves_in_HSE06": {"columns": "x | Q in u½Å | the cell's energy in eV above its own minimum, of Tc_Sn(+1) | of Tc_Sn(0). Brackets mark a point that the curve leaves out, as one charge's electrons are changing their state there or before it, and a dash one that wasn't obtained.", "points": ["-2.01 | -2.62 | 2.614 | –", "-1.50 | -1.95 | 1.411 | (3.285)", "-1.00 | -1.30 | 0.609 | 2.470", "-0.49 | -0.64 | 0.146 | 1.368", "0.00 | 0.00 | 0.000 | 0.607", "0.25 | 0.32 | 0.036 | 0.340", "0.50 | 0.65 | 0.141 | 0.151", "0.75 | 0.97 | 0.313 | 0.038", "1.00 | 1.30 | 0.546 | 0.000", "1.48 | 1.93 | 1.156 | 0.139", "2.00 | 2.60 | (2.054) | 0.599", "2.54 | 3.29 | – | 1.400", "3.09 | 4.02 | – | 2.601"]}, "host_crystal": {"primitive_cell_Å": ["0.0000 0.0000 3.2007", "4.7596 0.0000 0.0000", "0.0000 4.7596 0.0000"], "supercell_matrix": [[-2, 2, -1], [2, -1, -2], [-2, -2, 1]], "nearest_image_Å": 12.4, "means_over_directions_in_r²SCAN": {"optical_permittivity": 4.12, "static_permittivity": 11.2, "mean_longitudinal_optical_phonon_meV": 79}, "masses_of_one_band_and_valley_in_HSE06": {"electron": {"density_of_states": 0.23, "harmonic_mean": 0.23}, "hole": {"density_of_states": 1.4, "harmonic_mean": 1.4}}}, "run_times": ["HSE06 relaxation and search for lower electronic states in our DFT code, 3 runs (120 atoms): 22 to 42 s each on one H100.", "HSE06 in our DFT code: both charges' relaxations, the points of both curves, and the searches for lower electronic states (120 atoms): 185 s on one H100.", "HSE06 relaxation of the perfect supercell, and band edges in the primitive cell, in our DFT code (120 atoms): 16 s on one H200.", "HSE06 electron–phonon couplings with the band edges in our DFT code (120 atoms): 128 s on one H100.", "DD-r²SCAN in our DFT code: both charges' relaxations, the points of both curves, and the searches for lower electronic states (120 atoms): 259 s on one H100.", "DD-r²SCAN relaxation of the perfect supercell, and band edges in the primitive cell, in our DFT code (120 atoms): 12 s on one H200.", "HISS in our DFT code: both charges' relaxations, the points of both curves, and the searches for lower electronic states (120 atoms): 237 s on one H100.", "HISS relaxation of the perfect supercell, and band edges in the primitive cell, in our DFT code (120 atoms): 22 s on one H200.", "r²SCAN in our DFT code: both charges' relaxations, the points of both curves, and the searches for lower electronic states (120 atoms): 749 s on 32 vCPUs (AMD EPYC 9755).", "r²SCAN relaxation of the perfect supercell, and band edges in the primitive cell, in our DFT code (120 atoms): 14 s on 32 vCPUs (Intel Xeon)."]}